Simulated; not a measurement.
{"formula": "InSbSe3", "space_group": "Pnma", "property": "Mössbauer parameters", "of": {"nucleus": "121Sb"}, "method": {"name": "r²SCAN+rVV10", "program": "dft", "known_error": "In our tests its isomer shifts missed 16 measured ones by 0.5 mm/s on average, and its quadrupole couplings missed 83 measured ones of various elements, three of them Sb's, by 10% in the median."}, "notes": ["The parameters are for atoms at rest. Velocities are for the γ ray of 37.13 keV. The coupling is eQVzz, for the ground level's tabulated quadrupole moment Q of −543 mb (Stone, IAEA, INDC(NDS)-0833, 2021).", "The isomer shift is against InSb, from the density at the nucleus by a straight line that is fitted to the measured shifts of 16 sites. In our tests that line put InSb itself at +0.47 mm/s, and not at zero. How well it ranks similar crystals hasn't been tested.", "Spin–orbit coupling is left out, which can move the gradients at and beside In and Sb. In our tests it moved some heavy elements' by next to nothing, and Bi's in Bi₂Se₃ by over half.", "The remaining notes are on the crystal's structure and ground state.", "The gap in r²SCAN+rVV10 is typically 20 to 30% too narrow, by our tests."], "structure": {"cell": {"a": 9.744, "b": 4, "c": 13.904}, "sites": [["In", "4c", 0.1481, 0.25, 0.0454], ["Sb", "4c", 0.0288, 0.25, 0.6429], ["Se", "4c", 0.0048, 0.25, 0.8811], ["Se", "4c", 0.161, 0.25, 0.4771], ["Se", "4c", 0.3065, 0.25, 0.2069]], "relaxed_in": "r²SCAN+rVV10", "starting_structure": "a calculated one from the Materials Project"}, "values": {"sites": {"Sb": {"isomer_shift_mm_per_s": -5.75, "quadrupole_coupling_mm_per_s": 7.96, "Vzz_1e21_V_per_m2": -18.1, "asymmetry": 0.15, "Vzz_axis": "at 35° to its shortest bond (to Se)"}}}, "ground_state": {"method": "r²SCAN+rVV10", "program": "dft", "energy_above_hull_meV_per_atom": 0, "magnetic_order": "none"}, "notes_on_the_results": {"notes": ["By Löwdin's projections, Sb's valence shell holds 1.88 s and 2.49 p electrons, of which the p orbital along the axis of Vzz holds 0.93 electrons, and the two across it 0.78 each on average. These counts move charge from anions to cations, so they compare only between sites with like neighbours, and to about 0.03 electron. In our tests an imbalance of under 0.2 electron followed the gradient poorly. In a few test crystals an s electron was worth about −19 mm/s of shift, and a p electron +1."]}, "run_times": {"this_property": ["r²SCAN+rVV10 single point with electric field gradients (20 atoms, 72 k-points): 13 s on 16 vCPUs (AMD EPYC).", "r²SCAN+rVV10 single point (20 atoms, 72 k-points): 23 s on 16 vCPUs (AMD EPYC).", "Together these used 9.6 vCPU-minutes."]}}